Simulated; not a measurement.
{"formula": "Sr2MgTeO6", "space_group": "Fm-3m", "property": "Seebeck coefficient against doping and temperature", "of": {"carriers": "electrons"}, "method": {"name": "Boltzmann equation at a constant relaxation time, on r²SCAN's bands with spin–orbit coupling", "program": "The DFT code and BoltzTraP2 26.3.1", "known_error": "In our only tests with gaps over 1 eV in r²SCAN, on three oxides and TiCoSb, whose gaps reach 2.2 eV, it fell short of all 14 measured coefficients, typically by a third."}, "notes": ["BoltzTraP2 interpolated the bands from 66 k-points that symmetry leaves distinct, and misses further points near the edges by about 1 meV.", "Each mass is that of one parabolic band with as many electrons and the same conductivity or Seebeck coefficient.", "While one sign of carrier conducts, the coefficient depends on how the relaxation time changes with energy, and not on its length. The second set of values has scattering in proportion to the density of states, which in doped crystals missed measurements by more, nearly always falling short, and sometimes had the wrong sign.", "The highest power factor is sought among the dopings of 10¹⁷ to 10²¹ per cm³ that give the coefficient the carriers' own sign, and leave the Fermi level within 0.5 eV of the gap.", "Doping only moves the Fermi level in the static crystal's bands, which is crude at 10²¹ per cm³. Phonon drag and polarons are left out, and whether the crystal can be so doped or so heated isn't calculated.", "The remaining notes are on the crystal's structure and ground state.", "The gap in r²SCAN is typically 20 to 30% too narrow, by our tests."], "caution": "Some of these results are doubtful; see the notes after them.", "structure": {"cell": {"a": 7.922}, "sites": [["Sr", "8c", 0.25, 0.25, 0.25], ["Mg", "4a", 0, 0, 0], ["Te", "4b", 0.5, 0.5, 0.5], ["O", "24e", 0.2585, 0, 0]], "relaxed_in": "r²SCAN", "starting_structure": "a calculated one from the Open Quantum Materials Database"}, "values": {"net_doping_per_cm3": [1e+18, 1e+19, 1e+20, 1e+21], "seebeck_coefficient_microvolt_per_K": {"300 K": [-376, -188, -56, null], "600 K": [-466, -272, -106, null], "900 K": [-520, -324, -146, null]}, "seebeck_coefficient_with_scattering_by_density_of_states_microvolt_per_K": {"300 K": [-326, -146, -34, null], "600 K": [-416, -224, -69, null], "900 K": [-468, -273, -100, null]}, "conductivity_over_relaxation_time_1e18_per_ohm_m_s": {"300 K": [0.069, 0.68, 6.3, null], "600 K": [0.066, 0.66, 6.2, null], "900 K": [0.063, 0.63, 6.0, null]}, "fermi_level_above_the_conduction_band_bottom_eV": {"300 K": [-0.05, 0.02, 0.19, null], "600 K": [-0.15, -0.02, 0.17, null], "900 K": [-0.28, -0.09, 0.15, null]}, "conductivity_mass_in_electron_masses": {"300 K": [0.41, 0.41, 0.44, null], "600 K": [0.43, 0.43, 0.45, null], "900 K": [0.44, 0.45, 0.47, null]}, "seebeck_mass_in_electron_masses": {"300 K": [0.4, 0.4, 0.41, null], "600 K": [0.41, 0.41, 0.42, null], "900 K": [0.41, 0.41, 0.42, null]}, "highest_power_factor_over_relaxation_time_1e10_W_per_m_K2_s": {"300 K": 2.6, "600 K": 7.1, "900 K": 13}, "doping_at_that_power_factor_per_cm3": {"300 K": 2e+19, "600 K": 6e+19, "900 K": 1e+20}, "seebeck_coefficient_at_that_power_factor_microvolt_per_K": {"300 K": -131, "600 K": -136, "900 K": -138}, "gap_of_these_bands_eV": 3.44}, "ground_state": {"method": "r²SCAN", "program": "dft", "energy_above_hull_meV_per_atom": 0, "magnetic_order": "none"}, "notes_on_the_results": {"notes": ["The bands have a gap of 3.44 eV, against a gap of 3.44 eV without spin–orbit coupling.", "Within 0.3 eV of their bottom, the conduction bands have minima at Γ (one valley).", "A null Seebeck coefficient at one doping is where the Fermi level would lie over 0.5 eV beyond the gap, which wasn't calculated."]}, "run_times": {"this_property": ["r²SCAN+SOC single point with band energies, 2 runs (10 atoms, 4×4×4 k-mesh): 12 s (bands at 20 k-points) and 12 s (bands at 10 k-points) on 4 vCPUs (Intel Xeon).", "r²SCAN+SOC single point with band energies (10 atoms, 4×4×4 k-mesh, bands at 64 k-points): 13 s on 16 vCPUs (Intel Xeon).", "BoltzTraP2, band interpolation and Boltzmann transport (10 atoms, 7 bands, 66 irreducible k-points): 7 s on 4 vCPUs (AMD EPYC).", "BoltzTraP2, band interpolation and search for valleys (10 atoms, 7 bands, 66 irreducible k-points): 4 s on 4 vCPUs (AMD EPYC).", "Together these used 5.8 vCPU-minutes."]}}